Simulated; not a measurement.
{"formula": "BiMnVO5", "space_group": "P-1", "property": "lattice thermal conductivity", "of": {"temperature_K": 600}, "method": {"name": "the phonons' Boltzmann equation with three-phonon, four-phonon and isotope scattering but none by spins, and wave-like tunnelling between branches, on forces from r²SCAN+U", "program": "The DFT code, phono3py 4.13 and FourPhonon 1.3, with our own scripts for the force constants", "known_error": "In our test of r²SCAN near 300 K on 7 crystals with such strongly damped phonons, it was typically a factor of 1.4 from the measured value, and mostly too low. None of those was a metal or a magnet, or held hydrogen."}, "notes": ["The crystal is taken as perfectly ordered, and any mixing of its elements on one kind of site, as in a solid solution, would usually lower the conductivity, and greatly if their masses differ widely.", "The conductivity is a mean over directions, for the perfect lattice as it is at 0 K, whether or not that survives to this temperature.", "The force constants were fitted to the forces in 70 randomly displaced supercells, with Born charges found by perturbation theory with PBEsol+U, on the crystal as relaxed in that, with a U of 3.9 eV on Mn and 2.4 eV on V.", "The forces are those of the antiferromagnetic state that was calculated, at 0 K. Heat that the spins carry is left out, and so is their scattering of phonons. That scattering would lower the lattice's part, above all where the spins are disordered. In our test at 300 K, MnF₂, MnO and MnTe, and NiO and Fe₂O₃ with a U, came out at 0.7 to 1.4 times their measured conductivities, but Cr₂O₃ at 3.4 times.", "The strongest bonds set the cubic forces' share, which says little of a loosely held atom.", "The carriers' medians are weighted by the heat that each mode carries, and that of the free path needn't be the product of the other two. These medians follow whichever modes still carry the heat, so more scattering can raise them.", "Branches are counted from the lowest at each wavevector.", "The phonons' mesh has 441 wavevectors, and a listed mode's share of the heat is that of all its equivalent wavevectors together. The modes nearest Γ also stand for the longer waves that the mesh misses, so their shares, and those of the lowest frequencies, depend on the mesh.", "Tunnelling between branches is in the conductivity, and is left out of the shares of the heat and of the medians.", "The grains' walls are taken to scatter every phonon. The values by axis within one grain have the bulk crystal's tunnelling.", "The heat capacity and the diffusivity too are the vibrations' alone.", "Wavevectors q are in the reciprocal axes of the conventional cell.", "The vibrations are calculated without spin–orbit coupling, which can shift them with such heavy atoms.", "The remaining notes are on the crystal's structure and ground state.", "In our tests on oxides, the gap in r²SCAN with a U missed measured ones by 0.5 eV on average, and was about as often too wide as too narrow.", "r²SCAN+U can choose the wrong magnetic order, or give one to a crystal that really has none."], "caution": "Some of these results are doubtful; see the notes after them.", "values": {"conductivity_W_per_m_K": 1.8, "conductivity_by_axis_W_per_m_K": {"a": 1.9, "b": 1.6, "c": 2.0}, "principal_conductivities_W_per_m_K": [1.4, 1.9, 2.2], "isotopically_pure_conductivity_W_per_m_K": 1.8, "conductivity_in_100_nm_grains_W_per_m_K": 1.5, "conductivity_by_axis_within_one_100_nm_grain_W_per_m_K": {"a": 1.5, "b": 1.4, "c": 1.7}, "frequency_below_which_heat_is_carried_in_100_nm_grains_cm-1": {"50%": 45, "90%": 341}, "percent_of_heat_by_the_lowest_three_branches_in_100_nm_grains": 72, "lattice_thermal_diffusivity_mm2_per_s": 0.68, "isochoric_heat_capacity_MJ_per_m3_K": 2.71, "heat_carriers": {"median_free_path_nm": 16, "median_speed_km_per_s": 2.2, "median_lifetime_ps": 6.8, "percent_of_heat_capacity_that_carries_half_the_heat": 0.6}, "frequency_below_which_heat_is_carried_cm-1": {"50%": 39, "90%": 240}, "percent_of_heat_by_frequency_cm-1": {"0 to 100": 81, "100 to 200": 7, "200 to 300": 3, "300 to 400": 2, "400 to 500": 1, "500 to 600": 1, "over 600": 4}, "percent_of_heat_by_branch": {"1": 31, "2": 28, "3": 19, "4": 2, "5": 1, "6": 0, "7 to 48": 18}, "modes_that_carry_the_most_heat": [{"branch": 2, "at": "q = (1/9, 0, 0)", "equivalent_wavevectors": 2, "frequency_cm-1": 20, "speed_km_per_s": 2.6, "lifetime_ps": 43, "percent_of_heat": 3.1}, {"branch": 2, "at": "q = (0, 0, 1/7)", "equivalent_wavevectors": 2, "frequency_cm-1": 23, "speed_km_per_s": 3.3, "lifetime_ps": 20, "percent_of_heat": 2.3}, {"branch": 3, "at": "q = (0, 0, 1/7)", "equivalent_wavevectors": 2, "frequency_cm-1": 33, "speed_km_per_s": 4.2, "lifetime_ps": 12, "percent_of_heat": 2.3}, {"branch": 3, "at": "q = (1/9, 0, 0)", "equivalent_wavevectors": 2, "frequency_cm-1": 31, "speed_km_per_s": 4.0, "lifetime_ps": 11, "percent_of_heat": 1.9}, {"branch": 1, "at": "q = (1/9, 0, 0)", "equivalent_wavevectors": 2, "frequency_cm-1": 12, "speed_km_per_s": 1.8, "lifetime_ps": 54, "percent_of_heat": 1.9}, {"branch": 1, "at": "q = (0, 1/7, 0)", "equivalent_wavevectors": 2, "frequency_cm-1": 14, "speed_km_per_s": 2.3, "lifetime_ps": 33, "percent_of_heat": 1.9}, {"branch": 2, "at": "q = (1/9, 0, −1/7)", "equivalent_wavevectors": 2, "frequency_cm-1": 21, "speed_km_per_s": 2.5, "lifetime_ps": 26, "percent_of_heat": 1.9}, {"branch": 3, "at": "q = (0, 1/7, 0)", "equivalent_wavevectors": 2, "frequency_cm-1": 33, "speed_km_per_s": 4.1, "lifetime_ps": 9.9, "percent_of_heat": 1.8}], "heat_capacity_weighted_anharmonic_linewidth_percent_of_frequency": 6.4, "cubic_forces_at_classical_thermal_displacements_percent_of_harmonic": 22, "four_phonon_percent_of_heat_carrying_phonons_scattering": 14, "tunnelling_percent_of_conductivity": 26}, "structure": {"cell": {"a": 5.371, "b": 6.926, "c": 7.005, "alpha": 109.93, "beta": 107.81, "gamma": 96.54}, "sites": [["Bi", "2i", 0.0987, 0.2582, 0.0351], ["Mn", "2i", 0.3275, 0.868, 0.7252], ["V", "2i", 0.341, 0.3195, 0.6152], ["O", "2i", 0.0916, 0.2828, 0.3714], ["O", "2i", 0.2229, 0.1602, 0.7293], ["O", "2i", 0.2636, 0.9994, 0.0506], ["O", "2i", 0.3818, 0.7438, 0.4253], ["O", "2i", 0.4311, 0.5851, 0.7892]], "relaxed_in": "r²SCAN+U (U = 1.7 eV on Mn and 1 eV on V)", "starting_structure": "a calculated one from the Materials Project"}, "ground_state": {"method": "r²SCAN+U", "program": "dft", "energy_above_hull_meV_per_atom": 0, "magnetic_order": "antiferromagnetic"}, "notes_on_the_results": {"notes": ["The direction of the lowest principal value lies 42° from b.", "The conductivity would be 14% higher without four-phonon scattering, and unchanged in the relaxation-time approximation.", "Our own correction for the longest sound waves, which phono3py's mesh samples poorly, gives 12% of the conductivity.", "Tunnelling isn't calculated again for the mean values without four-phonon scattering, with one isotope of each element and in grains, but is held at 0.47 W/(m K).", "By the fitted force constants, the lowest optical mode at Γ is 60 cm⁻¹, with 81% of its kinetic energy on Bi and 10% on Mn; and the lowest mode of the waves that double the cell, at q = (0, 1/2, 1/2), is 35 cm⁻¹, with 64% of its kinetic energy on Bi, 14% on O and 13% on Mn. Under 40 cm⁻¹ the fit can be off by tens of cm⁻¹, and can hide a weak instability.", "At 600 K its phonons are strongly damped. Heat then also shifts their frequencies, which is left out, and can change the value by a third or more.", "A separate calculation of its harmonic spectrum, by frozen waves, found no imaginary mode at its own wavevectors."]}, "run_times": {"this_property": ["Drawing of randomly displaced supercells: 4 s on 4 vCPUs (AMD EPYC).", "r²SCAN+U single point, 74 runs (spin-polarised): from 28 s (96 atoms, 4 k-points) to 3.4 min (160 atoms, 2×2×2 k-mesh) on 16 vCPUs (AMD EPYC), summing to 75 min.", "PBEsol+U single point, 2 runs (32 atoms, spin-polarised): 42 s (3×3×3 k-mesh) and 91 s (96 k-points) on 4 vCPUs (Intel Xeon).", "PBEsol+U relaxation (32 atoms, 3×3×3 k-mesh, spin-polarised, 6 steps): 44 s on 4 vCPUs (AMD EPYC 9R45).", "PBEsol+U single point with band energies (32 atoms, 96 k-points, bands at 104 k-points, spin-polarised): 54 s on 16 vCPUs (AMD EPYC).", "PBEsol+U single point with band energies (32 atoms, 96 k-points, bands at 22 k-points, spin-polarised): 2.2 min on 4 vCPUs (Intel Xeon 6975P-C).", "PBEsol+U DFPT permittivity and Born charges with their ground state (32 atoms, 36 k-points, 4×4×4 k-mesh for the field's response in a reduced basis, spin-polarised): 11 min on 16 vCPUs (AMD EPYC).", "phono3py and FourPhonon, phonon Boltzmann transport with three-phonon scattering and randomly sampled four-phonon processes, after a fit of force constants to given forces (16 atoms, 441 three-phonon q-points): 15 min on 16 vCPUs (AMD EPYC).", "Together these used 28 vCPU-hours."]}}